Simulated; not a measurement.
{"formula": "MgCu2Ga4", "space_group": "C2/m", "property": "relaxed structure and formation energy", "method": {"name": "r²SCAN", "program": "dft", "known_error": "On alloys and other crystals with few anions or none in our tests, it missed measured formation enthalpies by 0.05 eV per atom and volumes by 1.5% on average. Its competing phases and elements may have used any of our builds. Put on one zero, their energies agreed within 0.13 meV per atom in nine of ten, but about one magnetic run in fifty ended in another state."}, "notes": ["A learned potential took the relaxation's first steps, and DFT finished it. No distortion of lower symmetry was looked for, except any that an order of spins or orbitals brings, so the crystal may be unstable against one.", "The hull is built from a list of measured and predicted phases of these elements, in the same method. Most of those were relaxed by a learned potential and then loosely by DFT, which in a few left the potential's cell as it was.", "In our tests the cohesive energies of 22 transition metals missed by 0.4 eV per atom on average, and a compound carries its elements' errors in proportion.", "The states at the Fermi level are averaged over about 0.1 eV.", "The formation energy is relative to hcp Mg, fcc Cu and α-Ga.", "Our list of phases has no other structure of this formula, so none was compared."], "caution": "Some of these results are doubtful; see the notes after them.", "values": {"formation_energy_eV_per_atom": -0.02, "energy_above_hull_meV_per_atom": 130, "cohesive_energy_eV_per_atom": 3.0, "band_gap_eV": 0.0, "states_at_fermi_level_per_eV_per_atom": 0.29, "unenhanced_sommerfeld_coefficient_mJ_per_K2_per_mol_of_atoms": 0.68, "density_g_per_cm3": 6.45, "volume_Å3_per_atom": 15.83, "magnetic_order": "none", "dimensions_of_bonding": 3, "is_polar": false, "nearest_neighbours_Å": {"Cu–Cu": 2.49, "Cu–Ga": 2.54, "Mg–Ga": 2.89}, "neighbours": {"Mg": "12 Ga (4 at 2.89, 4 at 2.93 and 4 at 3.27 Å) and 4 Cu at 3.37 Å", "Cu": "2 Cu at 2.49 and 2.58 Å, 6 Ga (2 at 2.54, 2 at 2.56 and 2 at 2.68 Å) and 2 Mg at 3.37 Å [2 more Ga at 3.25 Å]", "Ga": "3 Cu (1 at 2.54, 1 at 2.56 and 1 at 2.68 Å), 4 Ga at 2.57 to 2.77 Å and 3 Mg (1 at 2.89, 1 at 2.93 and 1 at 3.27 Å) [1 more Cu at 3.25 Å]"}, "lowest_mixture_of_other_formulas": [{"formula": "MgCuGa2", "space_group": "Cmcm", "share_of_atoms": 0.571, "formation_energy_eV_per_atom": -0.187, "structure_is_by_analogy": true}, {"formula": "CuGa2", "space_group": "Fm-3m", "share_of_atoms": 0.429, "formation_energy_eV_per_atom": -0.099, "structure_is_by_analogy": true}], "energy_above_that_mixture_meV_per_atom": 130}, "structure": {"cell": {"a": 8.352, "b": 6.234, "c": 4.869, "beta": 119.05}, "sites": [["Mg", "2a", 0, 0, 0], ["Cu", "4i", 0.4519, 0, 0.7053], ["Ga", "8j", 0.1871, 0.2064, 0.7057]], "relaxed_in": "r²SCAN", "before_relaxation": {"source": "a calculated one from the Alexandria database", "space_group": "C2/m", "cell": {"a": 8.479, "b": 6.241, "c": 4.992, "beta": 118.96}, "sites": [["Mg", "2a", 0, 0, 0], ["Cu", "4i", 0.4583, 0, 0.7139], ["Ga", "8j", 0.1874, 0.2082, 0.7042]]}}, "notes_on_the_results": {"notes": ["In a separate calculation of its elastic constants at 0 K, a strain lowered the structure's energy, so it came out mechanically unstable. These values are for it undistorted.", "The CuGa₂ in the mixture lies 21 meV per atom below a measured form, which is in space group P4/mmm (COD 1524302).", "No moments survive from a start with parallel spins."]}, "run_times": {"relaxation_and_ground_state": ["The learned potential PET-MAD, first guess at the structure, which DFT may not use (7 atoms): 10 s on 4 vCPUs (AMD EPYC).", "r²SCAN single point, 3 runs (7 atoms): from 10 s (294 k-points, light settings) to 21 s (294 k-points, spin-polarised, light settings) on 4 vCPUs (Intel Xeon), summing to 44 s.", "r²SCAN single point (7 atoms, 810 k-points): 13 s on 16 vCPUs (Intel Xeon).", "r²SCAN relaxation, 2 runs (7 atoms): 12 s (810 k-points, 5 steps) and 15 s (336 k-points, 7 steps) on 16 vCPUs (Intel Xeon).", "r²SCAN single point with band energies (7 atoms, 392 k-points, bands at 549 k-points): 11 s on 16 vCPUs (Intel Xeon).", "Together these used 17 vCPU-minutes."]}}